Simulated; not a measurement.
{"formula": "Cu2O", "space_group": "Pn-3m", "property": "phonon-limited carrier mobility", "of": {"carriers": "electrons"}, "method": {"name": "Iterated Boltzmann equation with all phonons and electron–phonon matrix elements in PBEsol at the structure given, dipoles and quadrupoles included, on bands that our own script fitted to HSE06's, without spin–orbit coupling", "program": "ABINIT 10.8.3, and our DFT code for HSE06's bands", "known_error": "It leaves out defects, dopants, polarons and two-phonon scattering, and in our tests ten mobilities of crystals without oxygen came out 0.7 to 3.2 times those measured, and those of KTaO₃'s and anatase's electrons, which lie in bands of d states, five and eight times."}, "notes": ["The remaining notes are on the crystal's structure and ground state.", "r²SCAN binds monovalent Cu in oxides too weakly against divalent Cu and the metal, by about 0.1 eV for each Cu atom in our test against measurement. So it makes Cu₂O unstable against CuO and Cu, though the real one is stable.", "r²SCAN puts Cu's and Ag's filled d levels too high, so such a compound's gap is typically 0.8 to 1.5 eV too narrow, and can close."], "caution": "Some of these results are doubtful; see the notes after them.", "values": {"drift_mobility_300K_cm2_per_V_s": 310, "weighted_mobility_300K_cm2_per_V_s": 250, "diffusion_coefficient_300K_cm2_per_s": 8.0, "momentum_relaxation_time_300K_fs": 150, "acoustic_branches_share_of_resistance_to_nearest_5_percent": 15, "conductivity_mass_300K_in_electron_masses": 0.88, "density_of_states_mass_of_all_valleys_300K_in_electron_masses": 0.86, "effective_density_of_states_300K_1e19_per_cm3": 2.0, "modelled_seebeck_coefficient_at_1e18_per_cm3_300K_microvolt_per_K": -440, "modelled_highest_power_factor_300K_microwatt_per_cm_K2": 32, "electronic_permittivity": 7.2, "static_permittivity": 8.1, "highest_phonon_energy_meV": 83}, "structure": {"origin_choice": 2, "cell": {"a": 4.246}, "sites": [["Cu", "4b", 0, 0, 0], ["O", "2a", 0.25, 0.25, 0.25]], "relaxed_in": "r²SCAN", "starting_structure": "a measured one from the Crystallography Open Database"}, "measured": ["The measured electron mass is 0.99 mₑ, by cyclotron resonance (quoted by Artyukhin et al., Scientific Reports, 2018).", "The measured static permittivity is about 7.5 (quoted by Walther et al., arXiv:1807.05896, 2018).", "The measured electronic permittivity is 6.46 (quoted by Cipriano et al., Journal of Chemical Theory and Computation, 2020).", "A static permittivity can change greatly with temperature where a phonon is soft."], "ground_state": {"method": "r²SCAN", "program": "our DFT code", "energy_above_hull_meV_per_atom": 27, "magnetic_order": "none"}, "notes_on_the_results": {"notes": ["The electrons lie in one valley at Γ.", "The permittivities are PBEsol's, with its gap widened by 1.57 eV, as much as HSE06 widens it between PBEsol's edges. 1/ε∞ − 1/ε₀, together with the polar phonons' energy, sets how strongly those of long wavelength scatter. At shorter wavelengths the scattering keeps more of PBEsol's own screening.", "The Seebeck coefficient and the power factor are from a model with these carriers alone, in which the conductivity is a power of the energy, fitted to the Boltzmann equation's solution. The power factor is the highest within the doping that the model covers, at about 3 × 10¹⁹ per cm³. The model leaves out scattering by dopants, screening by their carriers, and phonon drag. In our tests on 19 samples of seven crystals, within the doping that it covers, it gave 0.3 to 1.4 times the measured Seebeck coefficients, and typically 0.8 times. It gave 1.2 to 6 times four measured power factors.", "With PBEsol's own bands (conductivity mass 0.97 mₑ) and electronic permittivity (9.9), the mobility would be about 1.2 times as high. With a third as many wavevectors for the carriers, the mobility is 11% higher, so a finer mesh would probably lower it further."]}, "run_times": {"this_property": ["ABINIT, PBEsol search for band valleys with its ground state (6 atoms): 3.6 min on 32 vCPUs (AMD EPYC).", "ABINIT, PBEsol DFPT electron–phonon coupling with its ground state and iterative Boltzmann mobilities (6 atoms, 4×4×4 q-mesh, k-meshes up to 44×44×44 near the band edge): 2.2 h on 60 vCPUs (AMD EPYC)."]}}